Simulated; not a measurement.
{"formula": "C30H20Cd3N14S12", "space_group": "P-1", "property": "Bader charges", "method": {"name": "r²SCAN+rVV10, with Bader's analysis of the density", "program": "our DFT code", "known_error": "In our tests on over 100 crystals, our DFT code's and VASP's mean charges of an element differed by 0.01 e in the median, and by about 0.3 e at most, in perchlorates, where our DFT code's match a calculation with all the electrons."}, "notes": ["Sites are numbered by element in the order of the structure's list, and are given only where an element's atoms differ by 0.05 e or more.", "A Bader charge is not an oxidation state: in a salt it's usually smaller, and in an alloy it also counts how the atoms share the space.", "Our own script averages the atoms' charges, and gives any maximum of the density on a bond between two like atoms of a non-metal or metalloid to those atoms.", "The remaining notes are on the crystal's structure and ground state.", "The gap in r²SCAN+rVV10 is typically 20 to 30% too narrow, by our tests."], "values": {"mean_charges_e": {"Cd": 1.19, "C": 0.31, "N": -1.39, "H": 0.23, "S": 0.16}, "charges_of_unlike_sites_e": {"C1": 0.04, "C2": 0.52, "C3": 0.5, "C4": -0.16, "C5": 0.05, "C6": 0.55, "C7": 0.05, "C8": 0.51, "C9": 0.59, "C10": 0.56, "C11": 0.56, "C12": 0.05, "C13": 0.52, "C14": -0.17, "C15": 0.57, "H1": 0.17, "H2": 0.14, "H3": 0.12, "H4": 0.16, "H5": 0.57, "H6": 0.14, "H7": 0.11, "H8": 0.15, "H9": 0.15, "H10": 0.54, "S1": 0.15, "S2": 0.13, "S3": 0.12, "S4": 0.16, "S5": 0.17, "S6": 0.24}, "mean_basin_volumes_Å3": {"Cd": 16.1, "C": 10.5, "N": 18.3, "H": 5.0, "S": 28.4}}, "structure": {"cell": {"a": 5.705, "b": 10.752, "c": 17.448, "alpha": 88.85, "beta": 86.14, "gamma": 89.02}, "sites": [["Cd", "1a", 0, 0, 0], ["Cd", "2i", 0.1105, 0.6493, 0.425], ["C", "2i", 0.0392, 0.1147, 0.3611], ["C", "2i", 0.038, 0.9784, 0.2297], ["C", "2i", 0.1286, 0.9737, 0.6477], ["C", "2i", 0.2075, 0.1369, 0.3007], ["C", "2i", 0.2096, 0.0661, 0.2346], ["C", "2i", 0.2352, 0.7266, 0.946], ["C", "2i", 0.2316, 0.3483, 0.1819], ["C", "2i", 0.2353, 0.4353, 0.123], ["C", "2i", 0.3728, 0.5118, 0.587], ["C", "2i", 0.3527, 0.7447, 0.2672], ["C", "2i", 0.404, 0.2023, 0.5362], ["C", "2i", 0.4135, 0.5621, 0.7773], ["C", "2i", 0.422, 0.4765, 0.8366], ["C", "2i", 0.4097, 0.3488, 0.2332], ["C", "2i", 0.4893, 0.8814, 0.0671], ["N", "2i", 0.1261, 0.0382, 0.7126], ["N", "2i", 0.2146, 0.2449, 0.5319], ["N", "2i", 0.2482, 0.6388, 0.9866], ["N", "2i", 0.3059, 0.9327, 0.0729], ["N", "2i", 0.4039, 0.5207, 0.1156], ["N", "2i", 0.4412, 0.5339, 0.4103], ["N", "2i", 0.4688, 0.2029, 0.7374], ["H", "2i", 0.0288, 0.9197, 0.1804], ["H", "2i", 0.0355, 0.1667, 0.4136], ["H", "2i", 0.0913, 0.2817, 0.1862], ["H", "2i", 0.1055, 0.4398, 0.0804], ["H", "2i", 0.2568, 0.1053, 0.7198], ["H", "2i", 0.2685, 0.993, 0.6043], ["H", "2i", 0.2712, 0.5591, 0.7393], ["H", "2i", 0.2945, 0.4037, 0.8472], ["H", "2i", 0.3395, 0.0781, 0.1869], ["H", "2i", 0.3925, 0.5821, 0.0691], ["S", "2i", 0.1104, 0.5759, 0.5861], ["S", "2i", 0.0989, 0.674, 0.274], ["S", "2i", 0.2131, 0.8483, 0.8889], ["S", "2i", 0.257, 0.1919, 0.9408], ["S", "2i", 0.3358, 0.8608, 0.4583], ["S", "2i", 0.4212, 0.2501, 0.3137]], "relaxed_in": "r²SCAN+rVV10", "starting_structure": "a measured one from the Crystallography Open Database"}, "ground_state": {"method": "r²SCAN+rVV10", "program": "our DFT code", "energy_above_hull_meV_per_atom": 249, "magnetic_order": "none"}, "run_times": {"this_property": ["Our DFT code, r²SCAN+rVV10 single point with Bader charges (79 atoms, 42 k-points): 79 s on 16 vCPUs (AMD EPYC)."]}}